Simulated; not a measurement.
{"formula": "Hf2ZrPd4As4", "space_group": "Pm", "property": "relaxed structure and formation energy", "method": {"name": "r²SCAN", "program": "dft", "known_error": "On compounds other than oxides and halides in our tests, it missed measured formation enthalpies by 0.06 eV per atom and volumes by 1.6% on average. Its competing phases and elements may have used any of our builds. Put on one zero, their energies agreed within 0.13 meV per atom in nine of ten, but about one magnetic run in fifty ended in another state."}, "notes": ["A learned potential took the relaxation's first steps, and DFT finished it. No distortion of lower symmetry was looked for, except any that an order of spins or orbitals brings, so the crystal may be unstable against one.", "The values with spin–orbit coupling rest on a further run, with no atom moved. All the others leave it out.", "The hull is built from a list of measured and predicted phases of these elements, in the same method. Most of those were relaxed by a learned potential and then loosely by DFT, which in a few left the potential's cell as it was.", "In our tests the cohesive energies of 22 transition metals missed by 0.4 eV per atom on average, and a compound carries its elements' errors in proportion.", "The states at the Fermi level are averaged over about 0.1 eV.", "A label such as Hf1 counts that element's sites, in the structure's order.", "Our list of phases has no other structure of this formula, so none was compared."], "structure": {"cell": {"a": 6.617, "b": 3.906, "c": 7.689, "beta": 90.35}, "sites": [["Hf", "1a", 0, 0, 0], ["Hf", "1b", 0.0798, 0.5, 0.3776], ["Zr", "1a", 0.5052, 0, 0.8672], ["Pd", "1a", 0.3957, 0, 0.2493], ["Pd", "1a", 0.9136, 0, 0.6247], ["Pd", "1b", 0.1789, 0.5, 0.7475], ["Pd", "1b", 0.6946, 0.5, 0.1277], ["As", "1a", 0.3177, 0, 0.5618], ["As", "1a", 0.7983, 0, 0.3139], ["As", "1b", 0.2869, 0.5, 0.062], ["As", "1b", 0.7794, 0.5, 0.8049]], "relaxed_in": "r²SCAN", "before_relaxation": {"source": "a calculated one from the Open Quantum Materials Database", "space_group": "Pm", "cell": {"a": 6.612, "b": 3.933, "c": 7.73, "beta": 90.32}, "sites": [["Hf", "1a", 0, 0, 0], ["Hf", "1b", 0.0772, 0.5, 0.3752], ["Zr", "1a", 0.505, 0, 0.8672], ["Pd", "1a", 0.3925, 0, 0.2492], ["Pd", "1a", 0.9105, 0, 0.623], ["Pd", "1b", 0.1791, 0.5, 0.745], ["Pd", "1b", 0.6941, 0.5, 0.1275], ["As", "1a", 0.3179, 0, 0.5614], ["As", "1a", 0.7943, 0, 0.3135], ["As", "1b", 0.2872, 0.5, 0.0601], ["As", "1b", 0.7806, 0.5, 0.8044]]}}, "values": {"formation_energy_eV_per_atom": -0.877, "energy_above_hull_meV_per_atom": 0, "cohesive_energy_eV_per_atom": 5.09, "band_gap_eV": 0.0, "states_at_fermi_level_per_eV_per_atom": 0.09, "unenhanced_sommerfeld_coefficient_mJ_per_K2_per_mol_of_atoms": 0.21, "density_g_per_cm3": 9.81, "volume_Å3_per_atom": 18.06, "magnetic_order": "none", "formation_energy_with_spin_orbit_eV_per_atom": -0.873, "band_gap_with_spin_orbit_eV": 0.0, "states_at_fermi_level_with_spin_orbit_per_eV_per_atom": 0.09, "dimensions_of_bonding": 3, "is_polar": true, "nearest_neighbours_Å": {"Pd–As": 2.46, "Zr–As": 2.65, "Hf–As": 2.74}, "neighbours": {"Hf1": "5 As (3 at 2.76 and 2 at 2.86 Å), 6 Pd at 2.94 to 3.24 Å, 2 Zr at 3.42 and 3.50 Å and 2 Hf at 3.54 Å", "Hf2": "5 As (2 at 2.74, 1 at 2.79 and 2 at 2.88 Å), 6 Pd at 2.91 to 3.18 Å and 2 Hf at 3.54 Å", "Zr": "5 As (1 at 2.65, 2 at 2.71 and 2 at 2.86 Å), 6 Pd at 3.03 to 3.29 Å and 2 Hf at 3.42 and 3.50 Å", "Pd1": "4 As (1 at 2.46, 2 at 2.53 and 1 at 2.71 Å), 2 Pd at 2.94 Å, 3 Hf (2 at 3.03 and 1 at 3.24 Å) and 1 Zr at 3.03 Å [PdAs₄ tetrahedron, angles 92 to 120°]", "Pd2": "4 As (1 at 2.50, 2 at 2.56 and 1 at 2.72 Å), 2 Pd at 2.79 Å, 3 Hf at 2.94 Å and 1 Zr at 3.29 Å [PdAs₄ tetrahedron, angles 97 to 116°]", "Pd3 and Pd4": "4 As at 2.51 to 2.74 Å, 2 Pd at 2.79 to 2.94 Å, 3 Hf at 2.91 to 3.18 Å and 2 Zr at 3.05 to 3.06 Å [PdAs₄ tetrahedron, angles 92 to 120°]", "As1": "4 Pd (1 at 2.46, 2 at 2.59 and 1 at 2.72 Å), 1 Zr at 2.65 Å and 2 Hf at 2.88 Å", "As2": "4 Pd (1 at 2.50, 2 at 2.51 and 1 at 2.71 Å) and 3 Hf (2 at 2.74 and 1 at 2.76 Å)", "As3": "4 Pd (1 at 2.52, 2 at 2.53 and 1 at 2.74 Å), 3 Hf (2 at 2.76 and 1 at 2.79 Å) and 2 Zr at 2.86 Å", "As4": "4 Pd (1 at 2.55, 2 at 2.56 and 1 at 2.68 Å), 2 Zr at 2.71 Å and 2 Hf at 2.86 Å"}, "shortest_distances_of_other_pairs_Å": {"Zr–Zr": 3.91}, "lowest_mixture_of_other_formulas": [{"formula": "Hf3Pd4As4", "space_group": "Pm", "share_of_atoms": 0.667, "formation_energy_eV_per_atom": -0.847, "structure_is_from": "OQMD"}, {"formula": "Zr3Pd4As4", "space_group": "Pm", "share_of_atoms": 0.333, "formation_energy_eV_per_atom": -0.934, "structure_is_from": "OQMD"}], "energy_above_that_mixture_meV_per_atom": -1}, "notes_on_the_results": {"notes": ["Through its 5 As, Hf1 shares edges with 4 Hf, 2 Zr and 6 Pd, and corners with 4 Zr and 8 Pd. Through its 5 As, Hf2 shares edges with 4 Hf and 6 Pd, and corners with 4 Zr and 8 Pd. Through its 5 As, Zr shares edges with 2 Hf, 2 Zr and 6 Pd, and corners with 8 Hf and 8 Pd. Through its 4 As, each Pd shares edges with 3 Hf, 1 to 2 Zr and 2 Pd, and corners with 3 to 5 Hf, 0 to 3 Zr and 8 Pd (Pd–As–Pd 98 to 129°).", "The formation energy is relative to hcp Hf, ω-Zr (lower in r²SCAN than its usual form), fcc Pd (ferromagnetic in r²SCAN, unlike the real metal; the moments lower that metal by about 10 meV per Pd atom) and black As (not its usual form).", "No lower state came from starting with parallel spins.", "It has no gap, as the valence and conduction bands overlap, by at least 0.35 eV.", "With spin–orbit coupling it has no gap, as the valence and conduction bands overlap by at least 0.30 eV. Without it there is none, as they overlap by at least 0.35 eV. The two overlaps come from different k-points, so a change in them needn't all be the coupling's."]}, "run_times": {"relaxation_and_ground_state": ["The learned potential PET-MAD, first guess at the structure, which DFT may not use (11 atoms): 12 s on 4 vCPUs (AMD EPYC).", "r²SCAN single point, 2 runs (11 atoms): 24 s (168 k-points, light settings) and 33 s (54 k-points, spin-polarised) on 4 vCPUs (AMD EPYC).", "r²SCAN single point, 3 runs (11 atoms): from 14 s (168 k-points, spin-polarised, light settings) to 23 s (450 k-points) on 16 vCPUs (AMD EPYC), summing to 53 s.", "r²SCAN relaxation (11 atoms, 192 k-points, 5 steps): 28 s on 16 vCPUs (AMD EPYC).", "r²SCAN single point with band energies, 3 runs (11 atoms, 216 k-points): from 16 s (bands at 30 k-points) to 74 s (bands at 1,038 k-points) on 16 vCPUs (AMD EPYC), summing to 2.1 min.", "r²SCAN single point with band energies (11 atoms, 216 k-points, bands at 10 k-points): 46 s on 4 vCPUs (AMD EPYC).", "r²SCAN single point with density of states (11 atoms, 96 k-points, 768-point k-mesh for the density of states): 23 s on 16 vCPUs (AMD EPYC).", "r²SCAN+SOC single point with density of states (11 atoms, 96 k-points, 768-point k-mesh for the density of states): 1.9 min on 16 vCPUs (AMD EPYC).", "r²SCAN+SOC single point with band energies (11 atoms, 96 k-points, bands at 14 k-points): 38 s on 16 vCPUs (AMD EPYC).", "Together these used 1.8 vCPU-hours."]}}